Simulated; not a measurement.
{"formula": "LiN3", "space_group": "C2/m", "property": "relaxed structure and ground state", "method": {"name": "HSEsol", "program": "dft", "in_general": "The crystal is relaxed with density functional theory in a plane-wave PAW code, using HSEsol, a hybrid of PBEsol with a quarter of exact exchange at short range, with spin. DFT starts from a learned potential's guess (PET-MAD or PET-OMat) where that lies near the starting structure, and from the starting structure too where the guess goes far. A few collinear magnetic orders are tried wherever a moment survives, and the relaxation keeps the starting symmetry unless such an order lowers it. All this is at 0 K, for perfectly ordered crystals, without zero-point energy, spin–orbit coupling, a Hubbard U or long-range dispersion forces. Here r²SCAN relaxes each crystal first and searches its magnetic orders. HSEsol then relaxes it again on a coarser k-mesh, and its energy is corrected to the usual mesh by the change that r²SCAN shows between the two. In HSE06, where we tested it, that leaves an error of about 2 meV per atom in an insulator, and up to 20 in a metal. Where both functionals give a crystal no moments and a gap of over 0.15 eV, and r²SCAN shows that the coarser mesh displaces its structure, that is corrected in the same way.", "caveats": ["HSEsol keeps HSE06's screening length, which HSE06's authors chose partly by its agreement with 13 solids' measured band gaps, and this crystal may have been among them."]}, "values": {"volume_Å3_per_atom": 10.46, "density_g_per_cm3": 1.94, "formation_energy_eV_per_atom": -0.122, "band_gap_eV": 5.1, "least_direct_gap_eV": 5.58, "magnetic_order": "none"}, "structure": {"cell": {"a": 5.49, "b": 3.283, "c": 4.803, "beta": 104.88}, "sites": [["Li", "2a", 0, 0, 0], ["N", "2d", 0, 0.5, 0.5], ["N", "4i", 0.3843, 0, 0.261]], "relaxed_in": "HSEsol", "starting_structure": "a calculated one from the Materials Project", "before_relaxation": {"space_group": "C2/m", "cell": {"a": 5.503, "b": 3.269, "c": 4.84, "beta": 104.78}, "sites": [["Li", "2a", 0, 0, 0], ["N", "2d", 0, 0.5, 0.5], ["N", "4i", 0.3846, 0, 0.2592]]}}, "notes_on_the_results": {"notes": ["Relaxed LiN₃: space group C2/m, 4 atoms in the primitive cell, 10.46 Å³ per atom, 1.94 g/cm³", "Neighbours: Li has 6 N (2 at 2.16 and 4 at 2.25 Å) [LiN₆ octahedron, angles 86 to 94°]. N1 has 2 N at 1.16 Å (180° apart). N2 has 1 N at 1.16 Å and 3 Li (1 at 2.16 and 2 at 2.25 Å). The shortest Li–Li distance is 3.20 Å.", "Formation energy: −0.122 eV per atom, from bcc Li (space group Im-3m) and N₂ molecules.", "Magnetism: no moments.", "r²SCAN had relaxed the crystal to 10.69 Å³ per atom.", "Band gap (HSEsol): 5.10 eV, indirect, from the zone-boundary point k = (0, 0, 0.5) to the zone-boundary point k = (1, 0, −0.5). The least direct gap is 5.58 eV, at the zone-boundary point k = (0.5, 0.5, −0.5). On this structure r²SCAN's gap is 4.26 eV, and its least direct gap is 4.72 eV. Here k is in the reciprocal axes of the conventional cell."]}, "run_times": {"this_calculation": ["r²SCAN single point, 4 runs (4 atoms): from 3 s (75 k-points) to 8 s (968 k-points) on 4 vCPUs (AMD EPYC), summing to 22 s.", "r²SCAN relaxation (4 atoms, 196 k-points, 8 steps): 8 s on 4 vCPUs (AMD EPYC).", "HSEsol relaxation (4 atoms, 75 k-points, 5 steps): 32 s on 16 vCPUs (AMD EPYC).", "r²SCAN single point with band energies, 4 runs (4 atoms, 245 k-points): from 3 s (bands at 69 k-points) to 7 s (bands at 357 k-points) on 4 vCPUs (AMD EPYC), summing to 17 s.", "HSEsol single point with band energies (4 atoms, 147 k-points, bands at 6 k-points): 9 s on 16 vCPUs (AMD EPYC).", "Together these used 14 vCPU-minutes."]}}